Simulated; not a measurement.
{"formula": "Gd2NCl3", "space_group": "Pbcn", "property": "infrared spectrum", "method": {"name": "r²SCAN, from the harmonic vibrations at Γ and the Born charges, with those charges from Berry phases, and with the electronic permittivity in HSE06", "program": "dft", "known_error": "In our tests of r²SCAN on 200 measured infrared and Raman lines of 41 crystals, half of the frequencies were within 1.6% and nine in ten within 7%, soft ones worst, but no intensity was compared with a measurement; none of those tests was on a magnet."}, "notes": ["In our tests HSE06's electronic permittivity was 5% below the measured one in MnO, and 7 to 25% below PBEsol+U's in four oxides.", "By symmetry, the optical modes are 8Ag + 10B1g + 8B2g + 10B3g, seen in Raman spectra alone; 9B1u + 7B2u + 9B3u, seen in infrared spectra alone; and 8Au, seen in neither.", "Only a few kinds of bond are examined in naming a mode's motion, so it may also stretch others.", "The lines are at their harmonic, transverse frequencies. Stability away from Γ wasn't calculated. Intensities are areas, averaged over directions and for a mole of the formula as it's written. A relative one has the largest as 100, and is null where symmetry forbids the line. Brackets give the direction of the field that is absorbed. Only the main shares of the kinetic energy are given.", "The remaining notes are on the crystal's structure and ground state.", "The gap of a halide in r²SCAN is typically 25 to 35% too narrow, by our tests.", "r²SCAN can choose the wrong magnetic order, or give one to a crystal that really has none."], "structure": {"cell": {"a": 13.065, "b": 6.738, "c": 6.144}, "sites": [["Gd", "8d", 0.0916, 0.1731, 0.0069], ["N", "4c", 0, 0.9905, 0.25], ["Cl", "4c", 0, 0.4992, 0.25], ["Cl", "8d", 0.2198, 0.1382, 0.3928]], "relaxed_in": "r²SCAN", "starting_structure": "a calculated one from the Materials Project"}, "values": {"infrared_active_lines": 25, "strongest_line_cm-1": 400, "its_intensity_km_per_mol": 1532, "total_intensity_km_per_mol": 3599, "highest_polar_longitudinal_frequency_cm-1": 579, "lines": [{"frequency_cm-1": 35, "symmetry": "B3u (∥ a)", "relative_intensity": 0, "raman_active": false, "kinetic_energy": "Gd 83%"}, {"frequency_cm-1": 48, "symmetry": "Ag", "relative_intensity": null, "raman_active": true, "kinetic_energy": "Cl 99%"}, {"frequency_cm-1": 49, "symmetry": "B1u (∥ c)", "relative_intensity": 1, "raman_active": false, "kinetic_energy": "Cl 92%"}, {"frequency_cm-1": 50, "symmetry": "B3g", "relative_intensity": null, "raman_active": true, "kinetic_energy": "Cl 63%, Gd 37%"}, {"frequency_cm-1": 53, "symmetry": "Au", "relative_intensity": null, "raman_active": false, "kinetic_energy": "Gd 83%"}, {"frequency_cm-1": 63, "symmetry": "B1g", "relative_intensity": null, "raman_active": true, "kinetic_energy": "Cl 92%"}, {"frequency_cm-1": 63, "symmetry": "B2u (∥ b)", "relative_intensity": 0, "raman_active": false, "kinetic_energy": "Cl 81%, Gd 17%"}, {"frequency_cm-1": 70, "symmetry": "B1g", "relative_intensity": null, "raman_active": true, "kinetic_energy": "Gd 82%, Cl 18%"}, {"frequency_cm-1": 73, "symmetry": "B3g", "relative_intensity": null, "raman_active": true, "kinetic_energy": "Cl 98%"}, {"frequency_cm-1": 90, "symmetry": "Ag", "relative_intensity": null, "raman_active": true, "kinetic_energy": "Gd 78%, Cl 21%"}, {"frequency_cm-1": 92, "symmetry": "B1u (∥ c)", "relative_intensity": 0, "raman_active": false, "kinetic_energy": "Gd 64%, Cl 34%"}, {"frequency_cm-1": 95, "symmetry": "B3g", "relative_intensity": null, "raman_active": true, "kinetic_energy": "Gd 58%, Cl 42%"}, {"frequency_cm-1": 97, "symmetry": "B2g", "relative_intensity": null, "raman_active": true, "kinetic_energy": "Gd 93%"}, {"frequency_cm-1": 101, "symmetry": "B1u (∥ c)", "relative_intensity": 1, "raman_active": false, "kinetic_energy": "Gd 89%"}, {"frequency_cm-1": 101, "symmetry": "B1g", "relative_intensity": null, "raman_active": true, "kinetic_energy": "Gd 85%"}, {"frequency_cm-1": 103, "symmetry": "Au", "relative_intensity": null, "raman_active": false, "kinetic_energy": "Gd 67%, Cl 32%"}, {"frequency_cm-1": 107, "symmetry": "B3u (∥ a)", "relative_intensity": 0, "raman_active": false, "kinetic_energy": "Cl 89%"}, {"frequency_cm-1": 108, "symmetry": "B1u (∥ c)", "relative_intensity": 2, "raman_active": false, "kinetic_energy": "Cl 92%"}, {"frequency_cm-1": 109, "symmetry": "B2g", "relative_intensity": null, "raman_active": true, "kinetic_energy": "Gd 59%, Cl 41%"}, {"frequency_cm-1": 110, "symmetry": "Au", "relative_intensity": null, "raman_active": false, "kinetic_energy": "Cl 70%, Gd 30%"}, {"frequency_cm-1": 111, "symmetry": "B3g", "relative_intensity": null, "raman_active": true, "kinetic_energy": "Gd 97%"}, {"frequency_cm-1": 111, "symmetry": "B3u (∥ a)", "relative_intensity": 1, "raman_active": false, "kinetic_energy": "Gd 61%, Cl 38%"}, {"frequency_cm-1": 114, "symmetry": "B1g", "relative_intensity": null, "raman_active": true, "kinetic_energy": "Cl 80%, Gd 20%"}, {"frequency_cm-1": 116, "symmetry": "B2u (∥ b)", "relative_intensity": 0, "raman_active": false, "kinetic_energy": "Gd 89%"}, {"frequency_cm-1": 121, "symmetry": "B3u (∥ a)", "relative_intensity": 2, "raman_active": false, "kinetic_energy": "Cl 69%, Gd 31%"}, {"frequency_cm-1": 126, "symmetry": "Ag", "relative_intensity": null, "raman_active": true, "kinetic_energy": "Cl 56%, Gd 43%"}, {"frequency_cm-1": 130, "symmetry": "B2g", "relative_intensity": null, "raman_active": true, "kinetic_energy": "Cl 82%, Gd 17%"}, {"frequency_cm-1": 131, "symmetry": "B1u (∥ c)", "relative_intensity": 7, "raman_active": false, "kinetic_energy": "Cl 86%"}, {"frequency_cm-1": 133, "symmetry": "Ag", "relative_intensity": null, "raman_active": true, "kinetic_energy": "Cl 77%, Gd 23%"}, {"frequency_cm-1": 137, "symmetry": "B2g", "relative_intensity": null, "raman_active": true, "kinetic_energy": "Cl 82%, Gd 16%"}, {"frequency_cm-1": 138, "symmetry": "B3u (∥ a)", "relative_intensity": 0, "raman_active": false, "kinetic_energy": "Cl 79%, Gd 21%"}, {"frequency_cm-1": 138, "symmetry": "B1u (∥ c)", "relative_intensity": 0, "raman_active": false, "kinetic_energy": "Cl 69%, Gd 28%"}, {"frequency_cm-1": 142, "symmetry": "Ag", "relative_intensity": null, "raman_active": true, "kinetic_energy": "Gd 51%, Cl 48%"}, {"frequency_cm-1": 156, "symmetry": "B3g", "relative_intensity": null, "raman_active": true, "kinetic_energy": "Gd 96%"}, {"frequency_cm-1": 159, "symmetry": "B1g", "relative_intensity": null, "raman_active": true, "kinetic_energy": "Cl 57%, Gd 43%"}, {"frequency_cm-1": 165, "symmetry": "Au", "relative_intensity": null, "raman_active": false, "kinetic_energy": "Cl 96%"}, {"frequency_cm-1": 171, "symmetry": "Au", "relative_intensity": null, "raman_active": false, "kinetic_energy": "Gd 93%"}, {"frequency_cm-1": 172, "symmetry": "B3u (∥ a)", "relative_intensity": 6, "raman_active": false, "kinetic_energy": "Cl 93%"}, {"frequency_cm-1": 175, "symmetry": "B2u (∥ b)", "relative_intensity": 9, "raman_active": false, "kinetic_energy": "Gd 58%, Cl 42%"}, {"frequency_cm-1": 177, "symmetry": "B2u (∥ b)", "relative_intensity": 11, "raman_active": false, "kinetic_energy": "Cl 50%, Gd 49%"}, {"frequency_cm-1": 177, "symmetry": "B2g", "relative_intensity": null, "raman_active": true, "kinetic_energy": "Cl 76%, Gd 24%"}, {"frequency_cm-1": 177, "symmetry": "B1g", "relative_intensity": null, "raman_active": true, "kinetic_energy": "Gd 57%, Cl 42%"}, {"frequency_cm-1": 179, "symmetry": "Au", "relative_intensity": null, "raman_active": false, "kinetic_energy": "Cl 83%, Gd 17%"}, {"frequency_cm-1": 192, "symmetry": "B3g", "relative_intensity": null, "raman_active": true, "kinetic_energy": "Cl 94%"}, {"frequency_cm-1": 194, "symmetry": "B2u (∥ b)", "relative_intensity": 2, "raman_active": false, "kinetic_energy": "Cl 91%"}, {"frequency_cm-1": 199, "symmetry": "B2g", "relative_intensity": null, "raman_active": true, "kinetic_energy": "Gd 70%, Cl 30%"}, {"frequency_cm-1": 203, "symmetry": "Ag", "relative_intensity": null, "raman_active": true, "kinetic_energy": "Gd 99%"}, {"frequency_cm-1": 205, "symmetry": "B3g", "relative_intensity": null, "raman_active": true, "kinetic_energy": "Cl 94%"}, {"frequency_cm-1": 213, "symmetry": "B2u (∥ b)", "relative_intensity": 5, "raman_active": false, "kinetic_energy": "Cl 96%"}, {"frequency_cm-1": 228, "symmetry": "B1u (∥ c)", "relative_intensity": 2, "raman_active": false, "kinetic_energy": "Cl 91%"}, {"frequency_cm-1": 229, "symmetry": "Ag", "relative_intensity": null, "raman_active": true, "kinetic_energy": "Cl 95%"}, {"frequency_cm-1": 231, "symmetry": "B3u (∥ a)", "relative_intensity": 20, "raman_active": false, "kinetic_energy": "Cl 88%"}, {"frequency_cm-1": 239, "symmetry": "B1g", "relative_intensity": null, "raman_active": true, "kinetic_energy": "Cl 94%"}, {"frequency_cm-1": 247, "symmetry": "Au", "relative_intensity": null, "raman_active": false, "kinetic_energy": "Cl 97%"}, {"frequency_cm-1": 287, "symmetry": "B2g", "relative_intensity": null, "raman_active": true, "kinetic_energy": "Cl 79%, Gd 20%"}, {"frequency_cm-1": 292, "symmetry": "B1g", "relative_intensity": null, "raman_active": true, "kinetic_energy": "Cl 99%"}, {"frequency_cm-1": 292, "symmetry": "B3g", "relative_intensity": null, "raman_active": true, "kinetic_energy": "Cl 99%"}, {"frequency_cm-1": 391, "symmetry": "B2g", "relative_intensity": null, "raman_active": true, "kinetic_energy": "N 96%", "motion": "stretches Gd–N"}, {"frequency_cm-1": 391, "symmetry": "Ag", "relative_intensity": null, "raman_active": true, "kinetic_energy": "N 96%", "motion": "stretches Gd–N"}, {"frequency_cm-1": 399, "symmetry": "B3u (∥ a)", "relative_intensity": 0, "raman_active": false, "kinetic_energy": "N 96%", "motion": "stretches Gd–N"}, {"frequency_cm-1": 400, "symmetry": "B1u (∥ c)", "relative_intensity": 100, "raman_active": false, "kinetic_energy": "N 96%", "motion": "stretches Gd–N"}, {"frequency_cm-1": 414, "symmetry": "B3g", "relative_intensity": null, "raman_active": true, "kinetic_energy": "N 96%", "motion": "stretches Gd–N"}, {"frequency_cm-1": 414, "symmetry": "B1g", "relative_intensity": null, "raman_active": true, "kinetic_energy": "N 98%", "motion": "stretches Gd–N"}, {"frequency_cm-1": 491, "symmetry": "B2u (∥ b)", "relative_intensity": 29, "raman_active": false, "kinetic_energy": "N 93%", "motion": "stretches Gd–N"}, {"frequency_cm-1": 498, "symmetry": "Au", "relative_intensity": null, "raman_active": false, "kinetic_energy": "N 93%", "motion": "stretches Gd–N"}, {"frequency_cm-1": 519, "symmetry": "B3u (∥ a)", "relative_intensity": 32, "raman_active": false, "kinetic_energy": "N 93%", "motion": "stretches Gd–N"}, {"frequency_cm-1": 567, "symmetry": "B1u (∥ c)", "relative_intensity": 2, "raman_active": false, "kinetic_energy": "N 94%", "motion": "stretches Gd–N"}, {"frequency_cm-1": 603, "symmetry": "B1g", "relative_intensity": null, "raman_active": true, "kinetic_energy": "N 99%", "motion": "stretches Gd–N"}, {"frequency_cm-1": 607, "symmetry": "B3g", "relative_intensity": null, "raman_active": true, "kinetic_energy": "N 99%", "motion": "stretches Gd–N"}]}, "ground_state": {"method": "r²SCAN", "program": "dft", "energy_above_hull_meV_per_atom": 0, "magnetic_order": "antiferromagnetic"}, "notes_on_the_results": {"notes": ["The Born charges, as means over directions and each element's atoms, are 3.74 for Gd, −3.37 for N and −1.37 for Cl. A line's dipole needn't follow from the mean Born charges, since their principal values run from −4.55 to −2.68 for N and from −2.23 to −0.68 for Cl."]}, "run_times": {"this_property": ["r²SCAN finite-difference Γ-point phonons with their ground state (24 atoms, 18 k-points, spin-polarised): 11 min on 16 vCPUs (AMD EPYC).", "r²SCAN single point with Berry-phase polarisation, 19 runs (24 atoms, 32 k-points, spin-polarised): 26 to 42 s each on 16 vCPUs (AMD EPYC), summing to 11 min.", "HSE06 single point (24 atoms, 8 k-points, spin-polarised): 55 s on 16 vCPUs (AMD EPYC).", "HSE06 DFPT permittivity and Born charges with their ground state (24 atoms, 8 k-points, further k-points of its own for the field's response, spin-polarised): 15 min on 32 vCPUs (AMD EPYC).", "Together these used 14 vCPU-hours."]}}